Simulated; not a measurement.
{"formula": "CdPoI", "space_group": "C2/m", "property": "effective masses", "method": {"name": "r²SCAN+rVV10 without spin–orbit coupling or phonons, as the bare bands' conductivity masses, averaged over each edge's carriers at 300 K", "program": "The DFT code and BoltzTraP2 26.3.1", "known_error": "Without spin–orbit coupling, masses in compounds of Tl, Pb, Bi, Po or At can be far off, and in our tests on two lead chalcogenides were about four times the measured ones or more."}, "notes": ["The layers lie in the bc plane.", "A carrier's mass is the harmonic mean over directions.", "The distance to the next band is the least at one k-point, among the states within 0.1 eV of the edge.", "Spin–orbit coupling on its heavy atoms can change the masses markedly.", "Coordinates of k are in the reciprocal axes of the conventional cell.", "The remaining notes are on the crystal's structure and ground state.", "Nearly all the compounds of Po from which the hull is built are copies of like elements' compounds, so a missing competing phase is likelier than usual.", "The ground state's two gaps alone don't show whether spin–orbit coupling has inverted the bands.", "Without spin–orbit coupling, the gap in r²SCAN+rVV10 of a compound of Pb, Bi or Po can be far wider than the real one, as it is in PbTe and Bi₂Te₃.", "With spin–orbit coupling a gap in r²SCAN+rVV10 is usually too narrow, unless the bands are inverted, so it needn't be nearer the real one than the gap without."], "structure": {"cell": {"a": 12.834, "b": 4.569, "c": 7.918, "beta": 95.71}, "sites": [["Cd", "4i", 0.0673, 0, 0.2886], ["Po", "4i", 0.3905, 0, 0.9175], ["I", "4i", 0.1484, 0, 0.6374]], "relaxed_in": "r²SCAN+rVV10", "starting_structure": "a guess, made by putting other elements into another crystal's structure, with its cell estimated from like compounds, by learned potentials and a fit to DFT's volumes"}, "values": {"electron_mass_mₑ": 0.23, "electron_masses_by_direction_mₑ": {"at 15° from [101]": 0.15, "along b": 0.23, "at 12° from [10−1]": 0.39}, "electron_mass_within_layers_mₑ": 0.23, "electron_density_of_states_mass_mₑ": 0.36, "effective_density_of_conduction_states_at_300_K_per_cm3": 5.4e+18, "conduction_bottom_at": "near k = (0.56, 0.01, 0.1)", "distance_to_the_next_conduction_band_eV": 1.18, "hole_mass_mₑ": 0.42, "hole_masses_by_direction_mₑ": {"along b": 0.17, "at 19° from the normal to the bc plane": 1.1, "at 19° from c": 3.6}, "hole_mass_within_layers_mₑ": 0.32, "hole_density_of_states_mass_mₑ": 0.85, "effective_density_of_valence_states_at_300_K_per_cm3": 2e+19, "valence_top_at": "zone-boundary point k = (1, 0, −0.5)", "distance_to_the_next_valence_band_eV": 0.81}, "ground_state": {"method": "r²SCAN+rVV10", "program": "dft", "energy_above_hull_meV_per_atom": 27, "magnetic_order": "none"}, "run_times": {"this_property": ["r²SCAN+rVV10 single point with band energies, 2 runs (6 atoms, 108 k-points): 44 s (bands at 1 k-point) and 65 s (bands at 72 k-points) on 4 vCPUs (Intel Xeon).", "r²SCAN+rVV10 single point with band energies, 4 runs (6 atoms, 108 k-points): from 17 s to 45 s (both of those: bands at 320 k-points) on 16 vCPUs, summing to 2.0 min.", "BoltzTraP2, band interpolation and Boltzmann transport (6 atoms, 2 bands, 561 irreducible k-points): 4 s on 4 vCPUs (AMD EPYC).", "Together these used 40 vCPU-minutes."]}}